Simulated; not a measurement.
{"formula": "MnTe2S6", "space_group": "C2/m", "property": "lattice thermal conductivity", "of": {"temperature_K": 300}, "method": {"name": "the phonons' Boltzmann equation with three-phonon, four-phonon and isotope scattering but none by spins, and wave-like tunnelling between branches, on forces from r²SCAN+rVV10", "program": "The DFT code, phono3py 4.13 and FourPhonon 1.3, with our own scripts for the force constants", "known_error": "In our test of r²SCAN+rVV10 near 300 K on 14 crystals of layers or chains, and none of molecules, it was typically a factor of 1.4 from the measured value, and mostly too high. None of those was a metal or a magnet, or held hydrogen."}, "notes": ["The crystal is taken as perfectly ordered, and any mixing of its elements on one kind of site, as in a solid solution, would usually lower the conductivity, and greatly if their masses differ widely.", "The conductivity is a mean over directions, for the perfect lattice as it is at 0 K, whether or not that survives to this temperature.", "The force constants were fitted to the forces in 78 randomly displaced supercells, without the long-range forces of Born charges, for which the crystal's gap in r²SCAN+rVV10 is too narrow.", "Across weak bonds the value is the least sure: in three layered crystals, other random supercells moved it by 11 to 24%, and the ratio of the best direction to the worst by up to 37%.", "The forces are those of the antiferromagnetic state that was calculated, at 0 K. Heat that the spins carry is left out, and so is their scattering of phonons. That scattering would lower the lattice's part, above all where the spins are disordered. In our test at 300 K, MnF₂, MnO and MnTe, and NiO and Fe₂O₃ with a U, came out at 0.7 to 1.4 times their measured conductivities, but Cr₂O₃ at 3.4 times.", "The strongest bonds set the cubic forces' share, which says little of a loosely held atom.", "The carriers' medians are weighted by the heat that each mode carries, and that of the free path needn't be the product of the other two. These medians follow whichever modes still carry the heat, so more scattering can raise them.", "The carriers' speed along a direction is only its part that way, and the figures that name no direction are of the mean.", "Branches are counted from the lowest at each wavevector.", "The phonons' mesh has 1,190 wavevectors, and a listed mode's share of the heat is that of all its equivalent wavevectors together. The modes nearest Γ also stand for the longer waves that the mesh misses, so their shares, and those of the lowest frequencies, depend on the mesh.", "Tunnelling between branches is in the conductivity, and is left out of the shares of the heat and of the medians.", "An element's sites are numbered in the order in which the structure lists them.", "The heat capacity and the diffusivity too are the vibrations' alone.", "Wavevectors q are in the reciprocal axes of the conventional cell.", "The values leave out spin–orbit coupling.", "The remaining notes are on the crystal's structure and ground state.", "r²SCAN+rVV10 can choose the wrong magnetic order, or give one to a crystal that really has none."], "caution": "The crystal's structure or ground state is in some doubt; see the notes after the results.", "values": {"conductivity_W_per_m_K": 3.4, "conductivity_by_axis_W_per_m_K": {"a": 0.87, "b": 7.5, "c": 1.4}, "principal_conductivities_W_per_m_K": [0.84, 1.7, 7.5], "isotopically_pure_conductivity_W_per_m_K": 3.4, "conductivity_in_100_nm_grains_W_per_m_K": 2.6, "conductivity_by_axis_within_one_100_nm_grain_W_per_m_K": {"a": 0.52, "b": 6.0, "c": 0.98}, "frequency_below_which_heat_is_carried_in_100_nm_grains_cm-1": {"50%": 59, "90%": 136}, "percent_of_heat_by_the_lowest_three_branches_in_100_nm_grains": 53, "lattice_thermal_diffusivity_mm2_per_s": 2.0, "isochoric_heat_capacity_MJ_per_m3_K": 1.66, "heat_carriers": {"median_free_path_nm": 21, "median_speed_km_per_s": 2.4, "median_lifetime_ps": 8.0, "percent_of_heat_capacity_that_carries_half_the_heat": 2.2}, "heat_carriers_along_the_best_direction": {"median_speed_km_per_s": 2.6, "median_lifetime_ps": 6.5, "percent_of_heat_capacity_that_carries_half_the_heat": 2.2}, "heat_carriers_along_the_worst_direction": {"median_speed_km_per_s": 1.2, "median_lifetime_ps": 32, "percent_of_heat_capacity_that_carries_half_the_heat": 0.12}, "frequency_below_which_heat_is_carried_cm-1": {"50%": 49, "90%": 124}, "percent_of_heat_by_frequency_cm-1": {"0 to 20": 12, "20 to 40": 30, "40 to 60": 18, "60 to 80": 13, "80 to 100": 9, "100 to 120": 6, "120 to 140": 4, "140 to 160": 1, "160 to 180": 1, "over 180": 4}, "percent_of_heat_by_branch": {"1": 15, "2": 21, "3": 25, "4": 13, "5": 7, "6": 4, "7 to 27": 15}, "modes_that_carry_the_most_heat": [{"branch": 3, "at": "q = (1/5, 1/17, −1/7)", "equivalent_wavevectors": 4, "frequency_cm-1": 30, "speed_km_per_s": 4.8, "lifetime_ps": 25, "percent_of_heat": 2.1}, {"branch": 3, "at": "q = (0, 1/17, 0)", "equivalent_wavevectors": 2, "frequency_cm-1": 28, "speed_km_per_s": 5.1, "lifetime_ps": 32, "percent_of_heat": 1.8}, {"branch": 3, "at": "q = (1/5, 1/17, 0)", "equivalent_wavevectors": 4, "frequency_cm-1": 31, "speed_km_per_s": 4.7, "lifetime_ps": 21, "percent_of_heat": 1.7}, {"branch": 3, "at": "q = (0, 0, 1/7)", "equivalent_wavevectors": 2, "frequency_cm-1": 20, "speed_km_per_s": 3.8, "lifetime_ps": 49, "percent_of_heat": 1.3}, {"branch": 3, "at": "q = (1/5, 0, −1/7)", "equivalent_wavevectors": 2, "frequency_cm-1": 17, "speed_km_per_s": 2.6, "lifetime_ps": 83, "percent_of_heat": 1.2}, {"branch": 3, "at": "q = (0, 1/17, 1/7)", "equivalent_wavevectors": 4, "frequency_cm-1": 32, "speed_km_per_s": 4.8, "lifetime_ps": 16, "percent_of_heat": 1.2}, {"branch": 3, "at": "q = (1/5, 0, 0)", "equivalent_wavevectors": 2, "frequency_cm-1": 19, "speed_km_per_s": 3.1, "lifetime_ps": 54, "percent_of_heat": 1.2}, {"branch": 2, "at": "q = (1/5, 1/17, −1/7)", "equivalent_wavevectors": 4, "frequency_cm-1": 17, "speed_km_per_s": 2.1, "lifetime_ps": 58, "percent_of_heat": 1.0}], "heat_capacity_weighted_anharmonic_linewidth_percent_of_frequency": 3.3, "cubic_forces_at_classical_thermal_displacements_percent_of_harmonic": 17, "four_phonon_percent_of_heat_carrying_phonons_scattering": 11, "tunnelling_percent_of_conductivity": 6}, "structure": {"cell": {"a": 11.765, "b": 3.617, "c": 10.646, "beta": 114.26}, "sites": [["Mn", "2a", 0, 0, 0], ["Te", "4i", 0.3439, 0, 0.6807], ["S", "4i", 0.0247, 0, 0.7966], ["S", "4i", 0.3275, 0, 0.3898], ["S", "4i", 0.3525, 0, 0.9205]], "relaxed_in": "r²SCAN+rVV10", "starting_structure": "a calculated one from the Alexandria database"}, "ground_state": {"method": "r²SCAN+rVV10", "program": "dft", "energy_above_hull_meV_per_atom": 81, "magnetic_order": "antiferromagnetic"}, "notes_on_the_results": {"notes": ["The direction of the lowest principal value lies 10° from a.", "The conductivity would be 14% higher without four-phonon scattering, and 6% lower in the relaxation-time approximation.", "Our own correction for the longest sound waves, which phono3py's mesh samples poorly, gives 7% of the conductivity.", "The grains' walls are taken to scatter every phonon. The conductivity in grains includes 0.20 W/(m K) of tunnelling, which was calculated again with the walls' scattering added to the modes' widths. The values by axis within one grain include tunnelling.", "Tunnelling isn't calculated again for the mean values without four-phonon scattering and with one isotope of each element, but is held at 0.20 W/(m K).", "By the fitted force constants, the lowest optical mode at Γ is 53 cm⁻¹, moving the atoms mostly along a, with 72% of its kinetic energy on Te and 28% on S (13% on S2 and 10% on S1); and the lowest mode of the waves that double the cell, at q = (0, 0, 1/2), is 18 cm⁻¹, moving the atoms mostly along b, with 67% of its kinetic energy on S (25% on S1 and 25% on S2), 18% on Mn and 14% on Te. Under 40 cm⁻¹ the fit can be off by tens of cm⁻¹, and can hide a weak instability. A mode can be low because its atoms are heavy, so these shares needn't show which atom is held most loosely.", "A separate calculation of its harmonic spectrum, by frozen waves, found no imaginary mode at its own wavevectors.", "The remaining notes are on the crystal's structure and ground state.", "Calculated moments can open a gap as narrow as this crystal's in one that is really a metal, as r²SCAN's do in TaSe₂, though a real gap may also be wider."]}, "run_times": {"this_property": ["Drawing of randomly displaced supercells: 1 s on 4 vCPUs (AMD EPYC).", "r²SCAN+rVV10 single point, 82 runs (spin-polarised): from 37 s (54 atoms, 18 k-points) to 4.1 min (90 atoms, 16 k-points) on 16 vCPUs, summing to 2.2 h.", "phono3py and FourPhonon, phonon Boltzmann transport with three-phonon scattering and randomly sampled four-phonon processes, after a fit of force constants to given forces (9 atoms, 1,190 three-phonon q-points): 6.2 min on 16 vCPUs (Intel Xeon).", "Together these used 37 vCPU-hours."]}}